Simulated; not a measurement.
{"formula": "Cs2AgLaI6", "space_group": "P-3m1", "property": "Bader charges", "method": {"name": "r²SCAN+rVV10, with Bader's analysis of the density", "program": "our DFT code", "known_error": "In our tests on over 100 crystals, our DFT code's and VASP's mean charges of an element differed by 0.01 e in the median, and by about 0.3 e at most, in perchlorates, where our DFT code's match a calculation with all the electrons."}, "notes": ["A Bader charge is not an oxidation state: in a salt it's usually smaller, and in an alloy it also counts how the atoms share the space.", "Our own script averages the atoms' charges, and gives any maximum of the density on a bond between two like atoms of a non-metal or metalloid to those atoms.", "The values leave out spin–orbit coupling.", "The remaining notes are on the crystal's structure and ground state.", "r²SCAN+rVV10 puts Cu's and Ag's filled d levels too high, so such a compound's gap is typically 1 to 2 eV too narrow, and can close."], "values": {"mean_charges_e": {"Cs": 0.86, "Ag": 0.34, "La": 1.83, "I": -0.65}, "mean_basin_volumes_Å3": {"Cs": 43.4, "Ag": 20.4, "La": 22.0, "I": 51.2}}, "structure": {"cell": {"a": 8.431, "c": 7.103}, "sites": [["Cs", "2d", "1/3", "2/3", 0.2501], ["Ag", "1a", 0, 0, 0], ["La", "1b", 0, 0, 0.5], ["I", "6i", 0.1739, 0.8261, 0.76]], "relaxed_in": "r²SCAN+rVV10", "starting_structure": "a calculated one from the Alexandria database"}, "ground_state": {"method": "r²SCAN+rVV10", "program": "our DFT code", "energy_above_hull_meV_per_atom": 6, "magnetic_order": "none"}, "run_times": {"this_property": ["Our DFT code, r²SCAN+rVV10 single point with Bader charges (10 atoms, 150 k-points): 50 s on 4 vCPUs (Intel Xeon)."]}}